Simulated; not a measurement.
{"formula": "Ag2Ta4O11", "space_group": "R-3c", "property": "point defect", "of": {"defect": "interstitial H"}, "method": {"name": "DD-RSH-CAM supercell at one k-point, with the atoms held where r²SCAN left them after a search in PBEsol, and corrected for its size", "program": "VASP 6.6.1, with our DFT code for the band gap and the permittivities, and pydefect 0.10.1 for the correction", "known_error": "Hydrogen's levels were 0.13 eV from measured ones on average in eight semiconductors, though in wide gaps it came out deep where a shallow state is also seen."}, "notes": ["Charges from +1 to −1 were calculated, in a supercell of 102 atoms whose images lie 10.8 Å apart. There, at one mean-value k-point, away from Γ, VASP relaxed twelve defect structures with PBEsol, and then, with r²SCAN, the best at each charge that the defect held. A relaxation stops, often at its first step in the second functional, once it is predicted to gain under 4 meV more in the first or 8 meV in the second, and that gain is counted. One that runs out of steps may have up to 50 meV left. The size correction (after Kumagai and Oba) uses a static permittivity of 59 to 107 by axis.", "Only its likeliest places were calculated, so a lower one may have been missed. Only the nearest neighbours are listed, so longer bonds may be left out.", "The remaining notes are on the crystal's structure and ground state.", "r²SCAN puts Cu's and Ag's filled d levels too high, so such a compound's gap is typically 0.8 to 1.5 eV too narrow, and can close."], "values": {"host_band_gap_eV": 5.1, "stable_charges": [1, -1], "transition_levels": [{"charges": "+1/-1", "above_valence_band_eV": 4.23, "below_conduction_band_eV": 0.87}]}, "structure": {"cell": {"a": 6.213, "c": 36.957}, "sites": [["Ag", "12c", 0, 0, 0.1707], ["Ta", "6b", 0, 0, 0], ["Ta", "18e", 0.3635, 0, 0.25], ["O", "12c", 0, 0, 0.0932], ["O", "18e", 0.752, 0, 0.25], ["O", "36f", 0.0347, 0.2768, 0.531]], "relaxed_in": "r²SCAN", "starting_structure": "a calculated one from the Materials Project"}, "ground_state": {"method": "r²SCAN", "program": "our DFT code", "energy_above_hull_meV_per_atom": 0, "magnetic_order": "none"}, "notes_on_the_results": {"notes": ["VASP then ran DD-RSH-CAM on four of the defect's structures and on the perfect cell, with the atoms held. Those are the states that were stable in r²SCAN or might become so, and the hybrid hasn't tested any other charge. The valence-band top is the perfect cell's highest level, moved by r²SCAN's step from its k-point to the true top, and the gap of 5.1 eV is DD-RSH-CAM's by our DFT code. These values leave out spin–orbit coupling, which narrows the ground state's gap by 0.04 eV. DD-RSH-CAM's share of exact exchange falls from 100% at short range to 18% at long range, which is the inverse of the crystal's electronic permittivity, and is half way between at 0.3 Å. Where a band edge is made of d levels whose shell isn't full, DD-RSH-CAM's gap can be far too wide: by 1 to 3 eV in the monoxides from MnO to NiO (Liu et al., 2020, J. Phys.: Condens. Matter 32, 015502). In our tests it is 0.7 eV too wide in TiO₂, whose shell is empty, and in LiCoO₂, whose cobalt has no moment, it is 6.5 eV where HSE06 gives 4.2.", "As the Fermi level rises through the gap, the defect's charge goes from +1 to −1. (+1/−1) lies 4.23 eV above the valence-band top and 0.87 eV below the conduction-band bottom. It takes more than one electron at once (negative U), and there the charge 0 lies 0.70 eV higher.", "Counting from the valence-band top, the study from r²SCAN's energies, in HSE06's gap of 4.1 eV, has (+1/−1) at 3.26 eV. That puts (+1/−1) 0.87 eV below HSE06's conduction-band bottom.", "At a charge of +1, it has 1 O at 0.98 Å, and one Ag atom has moved 0.7 Å away from it. At a charge of −1, it has 1 Ag at 1.75 Å and 1 Ta at 1.84 Å."]}, "run_times": {"this_property": ["Our DFT code, r²SCAN DFPT permittivity and Born charges with their ground state (34 atoms, 49 k-points, further k-points of its own for the field's response): 48 s on 16 vCPUs (AMD EPYC).", "Our DFT code, RPA@r²SCAN dielectric matrix at one q-point with its ground state (34 atoms, 4 k-points, 1,718 empty bands, 150 eV screening cutoff): 69 s on 16 vCPUs (AMD EPYC).", "Our DFT code, DD-RSH-CAM single point (34 atoms, 32 k-points): 2.1 min on 16 vCPUs (Intel Xeon).", "Our DFT code, DD-RSH-CAM's screened stand-in single point with band energies (34 atoms, 32 k-points, bands at 2 k-points): 3.4 min on 16 vCPUs (AMD EPYC).", "Our DFT code, r²SCAN single point (34 atoms, 32 k-points): 22 s on 4 vCPUs (Intel Xeon Platinum 8259CL).", "Our DFT code, HSE06 single point with band energies (34 atoms, 32 k-points, bands at 2 k-points): 96 s on 16 vCPUs (AMD EPYC).", "Our DFT code, r²SCAN single point with band energies (34 atoms, 50 k-points, bands at 4 k-points): 31 s on 4 vCPUs (Intel Xeon Platinum 8124M).", "Our DFT code, r²SCAN DFPT Γ-point phonons, permittivity and Born charges with their ground state (34 atoms, 49 k-points, further k-points of its own for the field's response): 2.8 min on 16 vCPUs (AMD EPYC).", "pydefect, finite-size charge corrections, 20 runs: 2 to 6 s each on 4 vCPUs (AMD EPYC), summing to 50 s.", "Its runs, timed or not, include those on the perfect crystal, and the semilocal search for the defect's structures."]}}